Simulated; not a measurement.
{"property": "formation energy and charge levels of a defect in a 2D semiconductor or insulator", "host": "monolayer InSe (GaSe type)", "formula": "InSe", "defect": "Sn on a site of In beside Cl on a site of Se", "symbol": "Sn_In–Cl_Se", "series": ["Atoms on a site of In, beside Cl on a site of Se, in monolayer InSe, with what is put in changing", "Monolayers with Sn on the site of a cation beside Cl on the site of an anion, with the host changing"], "method": "Plane-wave PAW DFT in our DFT code, on a free-standing monolayer that repeats only in its plane, with no symmetry and no vibrations. r²SCAN+rVV10 made 87 rough relaxations in a cell of 36 sites at one k-point, from different sites, remade bonds, random moves and net spins, and from the lowest neutral shapes among 120 relaxations in a learned potential. The search had no starts from the learned potential PET-MAD. In 3,051 other cases its starts gave a neutral form over 0.1 eV (4% of a typical gap) below the other first starts' in 1.0%, and such a form of another defect in 2.4%. That test covered only neutral states. r²SCAN+rVV10 relaxed the lowest few at each charge in the main cell of 144 sites at Γ, and HSE06, which has no dispersion here, relaxed the lowest few of those, and each charge's shape at the next. r²SCAN+rVV10 also tried HSE06's lowest. rev-vdW-DF2 relaxed only r²SCAN+rVV10's lowest, or failing that HSE06's. Each of these three functionals has its own lattice, which is held. Forces were brought under 0.025 eV/Å. The charges from −2 to +2 were tried. The screened hybrid is a single point on HSE06's structure. It is r²SCAN with a share of exact exchange that follows the sheet's calculated screening, from 14% at short range to 100% at long range. Spin–orbit coupling is only in the values that name it, which are single points with any moment along the normal. Each listed charge's lowest state in the main cell was tested by our DFT code's search for lower electronic states. A charged cell is corrected to a lone defect by our own form of the dielectric-slab correction (after Komsa and others, Phys. Rev. X 4, 031044), with r²SCAN+rVV10's static polarisabilities and the far atoms' potentials.", "lab_check_and_known_error": "This kind missed its lab check for levels, sites and ionisation energies, and passed it for the type of doping. The levels were measured by tunnelling in Mo and W dichalcogenides on substrates, while these sheets are free, and are themselves uncertain by 0.1 to 0.35 eV. With spin–orbit shifts added, HSE06's one-electron levels missed 21 measured depths by 0.30 eV on average (14% of the gap, against a mark of 10%), mostly by being shallower, and ordered 87% of clearly different pairs rightly. Its charge transition levels missed 12 by 0.29 eV (15%), the screened hybrid's by 0.27 (14%), and both ordered only 55% rightly. HSE06 had the measured type of doping in 24 of 26 cases, and the site, shape or spin in 10 of 14, some of them measured on thicker crystals, and two hosts' ionisation energies missed by 3% on average. Before doubtful measurements were set aside those were 25 of 29, 10 of 15 and, for three hosts, 6%. No formation energy was checked against a measurement. In r²SCAN+rVV10, and mostly in Mo and W dichalcogenides, a cell about twice as large moved formation energies and levels by 0.02 eV on average (under 1% of the mean energy or gap), though a shallow carrier's can move by 0.2. In that functional VASP repeated 49 formation energies to 0.02 eV on average (0.7% of their mean size), and 99 levels to under 0.01 eV (0.3% of the gap). In 59 cases from across this kind, a search with three times the starts found an HSE06 state that was over 0.1 eV lower (4% of a typical gap) at 10 of 195 charges, by up to 0.85 eV, though at none in a Mo or W dichalcogenide.", "definitions": "A defect counts as named while its guests stay near their sites and no other atom leaves its own by most of a bond. Other defects of the same atoms, such as swaps, weren't searched in full. Charge transition levels are thermodynamic, between the lowest shapes and spins found at each charge, and include the weakly screened energy of charging a sheet in vacuum. Of the band gaps, only the screened hybrid's and G₀W₀'s have that energy too, so a level just beyond another method's edge (a negative depth) can be inside a free sheet's gap. The screened hybrid's depths can be a few tenths of an eV too large, as its gap is mostly wider than G₀W₀'s and lacks spin–orbit coupling. A substrate or a dielectric would narrow the gap, and make donors and acceptors shallower. A carrier spreads over the cell if its mean weight on the outer half of the atoms is over 60% of that on all. A charge that is only such a carrier isn't counted, and a method that doesn't hold a charge has no value for its levels. A defect that is positive at mid-gap acts as a donor, and one that is negative as an acceptor, while a neutral one may still be a deep trap. There two charges are given where a level lies within 0.1 eV, and a neutral defect's spread carrier counts as given up. The screening length is 2π times the in-plane polarisability. One-electron levels are Kohn–Sham eigenvalues above that method's valence band, aligned by the far atoms with no charge correction. They're among the ten bands on either side of the last filled one, less those that spread over the cell. Without spin or spin–orbit coupling each holds two electrons. HSE06's solid reservoirs have r²SCAN+rVV10's cells, which are scaled to its own minimum unless they hold layers, chains or molecules. In a limit that is rich in one of the host's elements, the monolayer sets the other's, and no further compound is considered. A method in which the monolayer is unstable against its elements has no such limits. Heights count from the bent sheet, and nearest atoms are in Å from the defect's middle, with z along the normal. Moments are Hirshfeld's. A small v is a vacancy.", "notes": ["In HSE06 the level to the charge -2 lies well inside the conduction band, and isn't listed.", "In the screened hybrid the charge -1 is stable over less than 0.15 eV, which is within the method's error."], "host_values": {"lattice_constants_Å": {"HSE06": [4.039], "r²SCAN+rVV10": [4.007], "rev-vdW-DF2": [4.049]}, "bonds_in_HSE06_Å": {"In–Se": [2.65], "In–In": [2.8]}, "band_gap_eV": {"HSE06": 2.27, "screened hybrid": 3.18, "r²SCAN+rVV10": 2.07, "rev-vdW-DF2": 1.46, "r²SCAN+rVV10 with spin–orbit coupling": 2.05, "G₀W₀ from r²SCAN, on HSE06's structure": 3.02}, "valence_band_from_the_vacuum_eV": {"HSE06": -6.43, "screened hybrid": -6.95, "r²SCAN+rVV10": -6.27, "rev-vdW-DF2": -6.16, "r²SCAN+rVV10 with spin–orbit coupling": -6.24}, "static_screening_length_in_r²SCAN+rVV10_Å": 40.1, "carriers_trapped_by_the_perfect_sheet": {"about": "In the same cells and methods, the sheet with no defect was searched for a pair of holes or of electrons that traps itself, from joined atoms and broken bonds, and in HSE06 for a single carrier, from a few distortions. A positive depth means that they are lower trapped than in the band, and a negative one that the state is metastable. No barrier to trapping was calculated, and none of this was checked against a measurement.", "states": [{"carriers": "a hole", "structure_in_HSE06": "No bond is made or broken. The largest moment is 0.09 μB, on Se.", "transition": "(+1/0)", "above_the_valence_band_eV": {"HSE06": -0.24, "screened hybrid": 0.2}}, {"carriers": "two holes", "structure_in_HSE06": "One In lies 1.09 Å outwards from a site of In, with 3 Se at 2.52 Å. One In lies 1.09 Å outwards from a site of In, with 3 Se at 2.52 Å. Those two sites are 2.80 Å apart, one above the other.", "transition": "(+2/0)", "above_the_valence_band_eV": {"HSE06": -0.41, "screened hybrid": -0.05, "r²SCAN+rVV10": -0.74}}]}, "formation_energy_eV_per_formula_unit": {"HSE06": -1.29, "r²SCAN+rVV10": -1.2, "rev-vdW-DF2": -0.89}}, "formation_energy_when_neutral_eV": {"from α-Sn, Cl₂ gas, solid In (I4/mmm) and solid Se (P3_121)": {"HSE06": 0.95, "r²SCAN+rVV10": 0.68, "rev-vdW-DF2": 0.25}, "on the two limits": "They are lower bounds, since a guest's own compounds with the host's elements may form first, which can raise them by several eV.", "In-rich, with Sn from α-Sn and Cl from Cl₂ gas": {"HSE06": -0.34, "r²SCAN+rVV10": -0.52, "rev-vdW-DF2": -0.64}, "Se-rich, with Sn from α-Sn and Cl from Cl₂ gas": {"HSE06": -0.34, "r²SCAN+rVV10": -0.52, "rev-vdW-DF2": -0.64}}, "energy_to_part_it_into_its_two_neutral_defects_eV": {"HSE06": 1.37, "r²SCAN+rVV10": 1.33, "rev-vdW-DF2": 0.78}, "charge_with_the_Fermi_level_at_mid_gap": {"HSE06": "0", "screened hybrid": "0", "r²SCAN+rVV10": "0", "rev-vdW-DF2": "0"}, "charges_stable_within_the_gap": {"HSE06": [2, 1, 0], "screened hybrid": [2, 1, 0, -1]}, "charge_transition_levels": [{"transition": "(+2/+1)", "from_the_vacuum_eV": {"HSE06": -6.12, "screened hybrid": -6.26, "r²SCAN+rVV10": -6.19, "rev-vdW-DF2": -6.21, "r²SCAN+rVV10 with spin–orbit coupling": -6.19}, "above_the_valence_band_eV": {"HSE06": 0.32, "screened hybrid": 0.69, "r²SCAN+rVV10": 0.08, "rev-vdW-DF2": -0.05, "r²SCAN+rVV10 with spin–orbit coupling": 0.05}, "below_the_conduction_band_eV": {"HSE06": 1.95, "screened hybrid": 2.49, "r²SCAN+rVV10": 1.99, "rev-vdW-DF2": 1.52, "r²SCAN+rVV10 with spin–orbit coupling": 1.99}}, {"transition": "(+1/0)", "from_the_vacuum_eV": {"HSE06": -5.67, "screened hybrid": -5.71, "r²SCAN+rVV10": -5.69, "rev-vdW-DF2": -5.82, "r²SCAN+rVV10 with spin–orbit coupling": -5.68}, "above_the_valence_band_eV": {"HSE06": 0.77, "screened hybrid": 1.24, "r²SCAN+rVV10": 0.58, "rev-vdW-DF2": 0.34, "r²SCAN+rVV10 with spin–orbit coupling": 0.56}, "below_the_conduction_band_eV": {"HSE06": 1.5, "screened hybrid": 1.94, "r²SCAN+rVV10": 1.49, "rev-vdW-DF2": 1.12, "r²SCAN+rVV10 with spin–orbit coupling": 1.49}}, {"transition": "(0/-1)", "from_the_vacuum_eV": {"HSE06": -3.86, "screened hybrid": -3.9, "r²SCAN+rVV10": -3.95, "r²SCAN+rVV10 with spin–orbit coupling": -3.94}, "above_the_valence_band_eV": {"HSE06": 2.57, "screened hybrid": 3.05, "r²SCAN+rVV10": 2.32, "r²SCAN+rVV10 with spin–orbit coupling": 2.3}, "below_the_conduction_band_eV": {"HSE06": -0.31, "screened hybrid": 0.13, "r²SCAN+rVV10": -0.25, "r²SCAN+rVV10 with spin–orbit coupling": -0.25}}], "agreement_of_the_methods": "HSE06, r²SCAN+rVV10 and rev-vdW-DF2 agree on the sign of the formation energy from the elements, and span 0.70 eV, or 74% of the largest. HSE06, screened hybrid, r²SCAN+rVV10 and rev-vdW-DF2 agree on its charge at mid-gap. From the vacuum, the 4 functionals' (+2/+1) levels span 0.14 eV, or 6% of HSE06's gap. From the vacuum, the 4 functionals' (+1/0) levels span 0.15 eV, or 7% of HSE06's gap. From the vacuum, the 3 functionals' (0/-1) levels span 0.09 eV, or 4% of HSE06's gap.", "states": [{"charge": 2, "method": "HSE06", "net_spin_μB": 0, "structure": "One Sn lies 0.17 Å inwards and 0.21 Å sideways from a site of In, with 2 Se at 2.57 Å, 1 Cl at 2.58 Å and 1 In at 2.94 Å. One Cl lies 0.46 Å inwards and 0.15 Å sideways from a site of Se, with 1 Sn at 2.58 Å and 2 In at 2.85 Å. The two sites are 2.64 Å apart. The Sn and the Cl are 2.58 Å apart.", "Bader_charges_e": ["Sn +0.93", "Cl -0.66"], "one_electron_levels_in_the_gap_eV": {"HSE06": ["1.94: empty, 44% on Se, 34% on In, 15% on Sn, 8% on Cl", "2.19: empty, 42% on In, 37% on Se, 17% on Sn"], "r²SCAN+rVV10 with spin–orbit coupling": ["1.58 (×2): empty", "1.82 (×2): empty"]}, "charge_correction_eV": 2.7, "nearest_atoms": ["Sn 0.00 -1.20 1.13", "Cl 0.00 1.20 2.09", "Se -1.96 -2.11 2.52", "Se 1.95 -2.11 2.52", "In 2.29 2.65 1.22", "In -2.30 2.66 1.22", "In 0.00 -1.02 -1.80", "In 2.01 -4.58 1.35", "In -2.02 -4.58 1.35", "Se 2.00 4.81 2.63", "Se -2.01 4.81 2.63", "Se 4.03 1.34 2.64", "Se -4.03 1.34 2.64", "In 4.09 -0.95 1.32", "In -4.10 -0.95 1.32"]}, {"charge": 1, "method": "HSE06", "net_spin_μB": 1, "structure": "One Sn lies 0.10 Å inwards from a site of In, with 2 Se at 2.61 Å and 1 In at 2.91 Å. One Cl lies 0.06 Å outwards and 0.49 Å sideways from a site of Se, with 2 In at 2.61 Å. The two sites are 2.64 Å apart. The Sn and the Cl are 3.20 Å apart.", "largest_moments_μB": ["Sn 0.42", "In 0.14", "Cl 0.08", "Se 0.07", "Se 0.07"], "Bader_charges_e": ["Sn +0.66", "Cl -0.65"], "one_electron_levels_in_the_gap_eV": {"HSE06": ["0.51: up, filled, 36% on Sn, 33% on Se, 22% on In, 8% on Cl", "1.61: down, empty, 34% on Se, 32% on Sn, 27% on In, 7% on Cl"], "r²SCAN+rVV10 with spin–orbit coupling": ["0.46: filled", "1.23: empty"]}, "charge_correction_eV": 0.68, "nearest_atoms": ["Sn 0.00 -1.42 1.24", "Cl 0.00 1.42 2.71", "Se -1.95 -2.59 2.53", "Se 1.95 -2.59 2.53", "In -2.11 2.25 1.42", "In 2.11 2.25 1.42", "In 0.00 -1.57 -1.67", "Se -2.05 4.52 2.70", "Se 2.05 4.52 2.70", "Se 4.00 0.92 2.68", "Se -4.00 0.92 2.68", "In 4.04 -1.38 1.36", "In -4.04 -1.38 1.36", "In 2.01 -4.98 1.30", "In -2.01 -4.98 1.30"], "next_states_found": [{"higher_by_eV": {"HSE06": 0.12}, "net_spin_μB": 1, "structure": "One Sn lies 0.46 Å inwards and 0.98 Å sideways from a site of In, with 2 Se at 2.60 Å and 1 In at 2.85 Å. One Cl lies 0.38 Å inwards and 0.10 Å sideways from a site of Se, with 2 In at 2.59 Å. The two sites are 2.64 Å apart. The Sn and the Cl are 3.66 Å apart."}]}, {"charge": 0, "method": "HSE06", "net_spin_μB": 0, "structure": "One Sn lies 0.25 Å sideways from a site of In, with 2 Se at 2.69 Å and 1 In at 2.87 Å. One Cl lies 0.39 Å outwards and 0.84 Å sideways from a site of Se, with 2 In at 2.59 Å. The two sites are 2.64 Å apart. The sheet bends by 0.2 Å across the cell. The Sn and the Cl are 3.39 Å apart.", "Bader_charges_e": ["Sn +0.57", "Cl -0.65"], "one_electron_levels_in_the_gap_eV": {"HSE06": ["0.65: filled, 36% on Se, 31% on Sn, 28% on In, 5% on Cl"], "r²SCAN+rVV10 with spin–orbit coupling": ["0.62 (×2): filled"]}, "nearest_atoms": ["Sn 0.01 -1.46 1.38", "Cl -0.01 1.46 3.11", "Se -1.94 -2.91 2.53", "Se 1.94 -2.92 2.54", "In -2.02 1.91 1.54", "In 2.01 1.90 1.54", "In 0.00 -2.06 -1.43", "Se -2.08 4.25 2.74", "Se 2.07 4.25 2.74", "Se 3.98 0.58 2.70", "Se -3.99 0.59 2.70", "In 3.99 -1.73 1.36", "In -3.99 -1.72 1.36", "In -2.00 -5.22 1.26", "In 2.00 -5.23 1.26"]}, {"charge": -1, "method": "HSE06", "net_spin_μB": 1, "structure": "One Sn lies 0.06 Å outwards and 0.49 Å sideways from a site of In, with 2 Se at 2.70 and 2.83 Å and 2 In at 2.89 and 3.26 Å. One Cl lies 0.90 Å outwards and 0.88 Å sideways from a site of Se, with 1 In at 2.46 Å. From it, that site's other neighbours are 1 In at 3.19 Å. The two sites are 2.64 Å apart. The sheet bends by 0.2 Å across the cell. The Sn and the Cl are 3.42 Å apart.", "largest_moments_μB": ["In 0.23", "In 0.14", "Sn 0.13", "Se 0.10", "Se 0.07", "Se 0.06"], "Bader_charges_e": ["Sn +0.54", "Cl -0.67"], "one_electron_levels_in_the_gap_eV": {"HSE06": ["0.06 (×2): up, filled, 66% on Se, 34% on In", "0.60: up, filled, 40% on Se, 33% on In, 20% on Sn, 6% on Cl", "1.67: up, filled, 46% on In, 36% on Se, 14% on Sn", "0.06: down, filled, 66% on Se, 34% on In", "0.10: down, filled, 66% on Se, 33% on In", "0.72: down, filled, 38% on Se, 32% on In, 23% on Sn, 6% on Cl"], "r²SCAN+rVV10 with spin–orbit coupling": ["0.05 (×2): filled", "0.09 (×2): filled", "0.61: filled", "0.70: filled", "1.57: filled", "2.02: empty"]}, "charge_correction_eV": 0.69, "nearest_atoms": ["Sn 0.21 -1.48 1.49", "Cl -0.34 1.11 3.65", "In 2.00 1.25 1.48", "In -1.86 1.59 1.78", "Se 2.12 -3.07 2.55", "Se -1.80 -3.11 2.65", "In 0.22 -2.08 -1.33", "Se -1.97 4.06 2.74", "Se 2.12 3.74 2.65", "Se -3.97 0.35 2.78", "In 2.12 -5.39 1.31", "In -1.87 -5.40 1.39", "In -3.86 -1.97 1.49", "In 4.18 -1.94 1.33", "Se 4.23 0.32 2.68"]}], "lowest_neutral_shapes_of_the_search": [{"method": "r²SCAN+rVV10, roughly, in the small cell", "above_the_lowest_eV": 0.0, "net_spin_μB": 0, "structure": "One Sn lies 0.09 Å inwards and 0.35 Å sideways from a site of In, with 2 Se at 2.68 and 2.70 Å and 1 In at 2.85 Å. One Cl lies 0.41 Å outwards and 0.81 Å sideways from a site of Se, with 2 In at 2.58 and 2.61 Å. The two sites are 2.65 Å apart. The Sn and the Cl are 3.33 Å apart."}, {"method": "r²SCAN+rVV10, roughly, in the small cell", "above_the_lowest_eV": 0.3, "net_spin_μB": 0, "structure": "One Sn lies 0.56 Å inwards and 1.22 Å sideways from a site of In, with 2 Se at 2.67 and 2.69 Å and 3 In at 2.78, 3.20 and 3.25 Å. One Cl lies 0.30 Å inwards from a site of Se, with 2 In at 2.57 Å. The two sites are 2.65 Å apart. The Sn and the Cl are 3.86 Å apart."}, {"method": "r²SCAN+rVV10, roughly, in the small cell", "above_the_lowest_eV": 0.56, "net_spin_μB": 0, "structure": "One Sn lies 1.09 Å sideways from a site of In, with 2 Se at 2.52 and 2.66 Å and 2 In at 2.83 and 2.85 Å. One Cl lies 0.32 Å inwards and 0.32 Å sideways from a site of Se, with 2 In at 2.58 Å. The two sites are 2.65 Å apart. Of the host's atoms, these have drawn apart: In–Se from 2.64 to 3.82 Å. The Sn and the Cl are 3.78 Å apart."}], "run_times": ["r²SCAN+rVV10 single point in our DFT code (36 atoms): 12 s on 4 vCPUs (AMD EPYC).", "r²SCAN+rVV10 rough relaxations of the search, up to eight in turn, in our DFT code, 17 runs (36 atoms): 62 to 1,237 s each on 4 vCPUs (AMD EPYC 9755).", "relaxations with a learned potential, and not DFT (36 atoms): 9 s on one shared H100.", "r²SCAN+rVV10 single point in our DFT code, 7 runs (144 atoms): 79 to 521 s each on 16 vCPUs (AMD EPYC, AMD EPYC 9755).", "r²SCAN+rVV10 relaxation in our DFT code, 10 runs (144 atoms): 234 to 962 s each on 16 vCPUs (AMD EPYC 9755, Intel Xeon 6975P-C).", "HSE06 single point in our DFT code (144 atoms): 15 s on one H200.", "HSE06 relaxation in our DFT code, 19 runs (144 atoms): 18 to 46 s each on one H100.", "HSE06 search for a lower electronic state in our DFT code, 6 runs (144 atoms): 47 to 65 s each on one H100.", "r²SCAN+rVV10 search for a lower electronic state in our DFT code, 3 runs (144 atoms): 599 to 889 s each on 16 vCPUs (AMD EPYC 9755).", "screened hybrid single point in our DFT code (144 atoms): 53 s on one H200.", "screened hybrid single point with a search for a lower electronic state in our DFT code, 5 runs (144 atoms): 72 to 207 s each on one H100.", "rev-vdW-DF2 single point in our DFT code (144 atoms): 48 s on 16 vCPUs (AMD EPYC).", "rev-vdW-DF2 relaxation with a search for a lower electronic state in our DFT code, 5 runs (144 atoms): 144 to 1,276 s each on 16 vCPUs (AMD EPYC 9755, Intel Xeon 6975P-C).", "r²SCAN+rVV10 spin–orbit single point in our DFT code (144 atoms): 18 s on one H200.", "r²SCAN+rVV10 spin–orbit single point with a search for a lower electronic state in our DFT code, 5 runs (144 atoms): 18 to 57 s each on one H100.", "r²SCAN+rVV10 search for a lower electronic state in our DFT code, in which at least one calculation stopped for want of memory, 3 runs (144 atoms): 371 to 457 s each on 16 vCPUs (AMD EPYC 9755).", "r²SCAN+rVV10 search for a lower electronic state in our DFT code, 3 runs (144 atoms): 17 to 22 s each on one H100."]}